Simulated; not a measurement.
{"formula": "Ba3Ag3InTe6", "space_group": "Cmc2_1", "property": "band gap under pressure", "method": {"name": "r²SCAN+rVV10, from cells of slightly less and more volume with the shape and atoms relaxed, at 0 K", "program": "dft", "known_error": "In our tests of r²SCAN on nine mostly stiff crystals without moments, the gap's dE/d ln V was on average 1.0 eV from the measured one and its dE/dP 7 meV per GPa, though a soft crystal's error per GPa can be many times that."}, "notes": ["The slopes leave out spin–orbit coupling, which can change them.", "The remaining notes are on the crystal's structure and ground state.", "r²SCAN+rVV10 puts Cu's and Ag's filled d levels too high, so such a compound's gap is typically 0.6 to 1.1 eV too narrow, and can close.", "With spin–orbit coupling a gap in r²SCAN+rVV10 is usually too narrow, so it needn't be nearer the real one than the gap without."], "caution": "Some of these results are doubtful; see the notes after them.", "values": {"gap_slope_with_pressure_meV_per_GPa": -1.4, "gap_slope_with_log_volume_eV": 0.05, "least_direct_gap_slope_with_log_volume_eV": 0.05, "hydrostatic_bulk_modulus_GPa": 33.6}, "structure": {"cell": {"a": 4.578, "b": 28.007, "c": 13.353}, "sites": [["Ag", "4a", 0, 0.1757, 0], ["Ag", "4a", 0, 0.2692, 0.1817], ["Ag", "4a", 0, 0.2834, 0.6102], ["Ba", "4a", 0, 0.2971, 0.9037], ["Ba", "4a", 0, 0.3996, 0.2245], ["Ba", "4a", 0, 0.4206, 0.6186], ["In", "4a", 0, 0.0216, 0.4569], ["Te", "4a", 0, 0.0123, 0.6641], ["Te", "4a", 0, 0.0771, 0.9171], ["Te", "4a", 0, 0.1667, 0.2121], ["Te", "4a", 0, 0.1801, 0.6035], ["Te", "4a", 0, 0.2986, 0.3914], ["Te", "4a", 0, 0.4264, 0.8929]], "relaxed_in": "r²SCAN+rVV10", "starting_structure": "a calculated one from the Open Quantum Materials Database"}, "ground_state": {"method": "r²SCAN+rVV10", "program": "dft", "energy_above_hull_meV_per_atom": 0, "band_gap_eV": 0.97, "band_gap_with_spin_orbit_eV": 0.84, "magnetic_order": "none"}, "notes_on_the_results": {"notes": ["With 2% less and more volume (steps of 0.02 in ln V), and the shape and atoms relaxed, the pressure changes by +0.70 and −0.65 GPa, which is a bulk modulus of 33.6 GPa. Each 1% of volume changes a by 0.18%, b by 0.27% and c by 0.55%.", "The r²SCAN+rVV10 gap changes by −3 meV when squeezed and by −1 meV when stretched, so dE/d ln V is 0.05 eV and dE/dP is −1.4 meV per GPa. The two sides differ, so that slope is rough.", "The gap stays direct, so the least direct gap has nearly the same slope.", "A slope of under 1 eV in the volume is within the method's error, so even its sign is unsure.", "The remaining notes are on the crystal's structure and ground state.", "The ground state's band edges weren't searched for again with spin–orbit coupling, so its gap with that may be too wide."]}, "run_times": {"this_property": ["r²SCAN+rVV10 relaxation in a fixed cell, 6 runs (26 atoms, 60 k-points): from 79 s (3 steps) to 3.2 min (6 steps) on 16 vCPUs (Intel Xeon), summing to 11 min.", "r²SCAN+rVV10 single point with band energies, 3 runs (26 atoms, 40 k-points, bands at 21 k-points): 52 to 58 s each on 16 vCPUs (Intel Xeon), summing to 2.8 min.", "Together these used 3.8 vCPU-hours."]}}